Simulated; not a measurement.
{"formula": "CsGdS2", "space_group": "R-3m", "property": "lattice thermal conductivity", "of": {"temperature_K": 600}, "method": {"name": "the phonons' Boltzmann equation with three-phonon, four-phonon and isotope scattering but none by spins, and wave-like tunnelling between branches, on forces from r²SCAN+rVV10", "program": "The DFT code, phono3py 4.13 and FourPhonon 1.3, with our own scripts for the force constants", "known_error": "In our test of r²SCAN near 300 K on 44 crystals that are bonded in three dimensions, it lay typically 13% above single crystals' measured values and 50% above polycrystals', and one in ten was off by a factor of 2. None of those was a metal or a magnet, or held hydrogen."}, "notes": ["The conductivity is a mean over directions, for the perfect lattice as it is at 0 K, whether or not that survives to this temperature.", "The force constants were fitted to the forces in 78 randomly displaced supercells, with Born charges found by perturbation theory with PBEsol, on the crystal as relaxed in that.", "The strongest bonds set the cubic forces' share, which says little of a loosely held atom.", "The carriers' medians are weighted by the heat that each mode carries, and that of the free path needn't be the product of the other two. These medians follow whichever modes still carry the heat, so more scattering can raise them.", "Branches are counted from the lowest at each wavevector.", "The phonons' mesh has 3,969 wavevectors, and a listed mode's share of the heat is that of all its equivalent wavevectors together. The modes nearest Γ also stand for the longer waves that the mesh misses, so their shares, and those of the lowest frequencies, depend on the mesh. The four-phonon rates are sampled at random, so the lifetime and share of a mode that is scattered mostly that way can be far off.", "Tunnelling between branches is in the conductivity, and is left out of the shares of the heat and of the medians.", "The heat capacity and the diffusivity too are the vibrations' alone.", "Wavevectors q are in the reciprocal axes of the conventional cell.", "The remaining notes are on the crystal's structure and ground state.", "The gap in r²SCAN+rVV10 is typically 20 to 30% too narrow, by our tests.", "r²SCAN+rVV10 can choose the wrong magnetic order, or give one to a crystal that really has none."], "caution": "Some of these results are doubtful; see the notes after them.", "structure": {"cell": {"a": 4.106, "c": 24.085}, "sites": [["Cs", "3a", 0, 0, 0], ["Gd", "3b", 0, 0, 0.5], ["S", "6c", 0, 0, 0.2281]], "relaxed_in": "r²SCAN+rVV10", "starting_structure": "a measured one from the Crystallography Open Database"}, "values": {"conductivity_W_per_m_K": 1.7, "conductivity_by_axis_W_per_m_K": {"a": 1.9, "b": 1.9, "c": 1.3}, "isotopically_pure_conductivity_W_per_m_K": 1.7, "conductivity_in_100_nm_grains_W_per_m_K": 1.4, "conductivity_by_axis_within_one_100_nm_grain_W_per_m_K": {"a": 1.6, "b": 1.6, "c": 0.96}, "frequency_below_which_heat_is_carried_in_100_nm_grains_cm-1": {"50%": 55, "90%": 112}, "percent_of_heat_by_the_lowest_three_branches_in_100_nm_grains": 58, "lattice_thermal_diffusivity_mm2_per_s": 1.2, "isochoric_heat_capacity_MJ_per_m3_K": 1.39, "heat_carriers": {"median_free_path_nm": 12, "median_speed_km_per_s": 2.0, "median_lifetime_ps": 5.3, "percent_of_heat_capacity_that_carries_half_the_heat": 2.5}, "frequency_below_which_heat_is_carried_cm-1": {"50%": 47, "90%": 108}, "percent_of_heat_by_frequency_cm-1": {"0 to 20": 16, "20 to 40": 25, "40 to 60": 22, "60 to 80": 12, "80 to 100": 12, "100 to 120": 7, "120 to 140": 2, "over 140": 5}, "percent_of_heat_by_branch": {"1": 25, "2": 21, "3": 18, "4": 6, "5": 18, "6": 7, "7 to 12": 5}, "modes_that_carry_the_most_heat": [{"branch": 3, "at": "q = (1/21, 0, 0)", "equivalent_wavevectors": 6, "frequency_cm-1": 18, "speed_km_per_s": 4.1, "lifetime_ps": 31, "percent_of_heat": 3.1}, {"branch": 1, "at": "q = (0, 1/21, 1/3)", "equivalent_wavevectors": 6, "frequency_cm-1": 15, "speed_km_per_s": 2.5, "lifetime_ps": 71, "percent_of_heat": 2.4}, {"branch": 2, "at": "q = (1/21, 0, 1/3)", "equivalent_wavevectors": 6, "frequency_cm-1": 16, "speed_km_per_s": 2.5, "lifetime_ps": 61, "percent_of_heat": 2.0}, {"branch": 3, "at": "q = (0, 0, 1/3)", "equivalent_wavevectors": 2, "frequency_cm-1": 19, "speed_km_per_s": 4.2, "lifetime_ps": 50, "percent_of_heat": 2.0}, {"branch": 2, "at": "q = (1/21, 0, 0)", "equivalent_wavevectors": 6, "frequency_cm-1": 11, "speed_km_per_s": 2.5, "lifetime_ps": 42, "percent_of_heat": 1.6}, {"branch": 1, "at": "q = (1/21, 0, 1/3)", "equivalent_wavevectors": 6, "frequency_cm-1": 12, "speed_km_per_s": 1.9, "lifetime_ps": 76, "percent_of_heat": 1.4}, {"branch": 3, "at": "q = (0, 1/21, 1/3)", "equivalent_wavevectors": 6, "frequency_cm-1": 25, "speed_km_per_s": 3.8, "lifetime_ps": 17, "percent_of_heat": 1.4}, {"branch": 1, "at": "q = (1/21, 1/21, 1/3)", "equivalent_wavevectors": 12, "frequency_cm-1": 20, "speed_km_per_s": 2.5, "lifetime_ps": 20, "percent_of_heat": 1.1}], "heat_capacity_weighted_anharmonic_linewidth_percent_of_frequency": 3.8, "cubic_forces_at_classical_thermal_displacements_percent_of_harmonic": 29, "four_phonon_percent_of_heat_carrying_phonons_scattering": 20, "tunnelling_percent_of_conductivity": 5}, "ground_state": {"method": "r²SCAN+rVV10", "program": "dft", "energy_above_hull_meV_per_atom": 0, "magnetic_order": "antiferromagnetic"}, "notes_on_the_results": {"notes": ["The forces are those of the antiferromagnetic state that was calculated, at 0 K. Its spins then have less symmetry than the crystal, so the fit averages the force constants over their domains, and misses the harmonic forces by 0.8%. Heat that the spins carry is left out, and so is their scattering of phonons. That scattering would lower the lattice's part, above all where the spins are disordered. In our test at 300 K, MnF₂, MnO and MnTe, and NiO and Fe₂O₃ with a U, came out at 0.7 to 1.4 times their measured conductivities, but Cr₂O₃ at 3.4 times.", "The conductivity would be 34% higher without four-phonon scattering, and 4% lower in the relaxation-time approximation.", "Our own correction for the longest sound waves, which phono3py's mesh samples poorly, gives 7% of the conductivity.", "The grains' walls are taken to scatter every phonon. The conductivity in grains includes 0.09 W/(m K) of tunnelling, which was calculated again with the walls' scattering added to the modes' widths. The values by axis within one grain include tunnelling.", "Tunnelling isn't calculated again for the mean values without four-phonon scattering and with one isotope of each element, but is held at 0.09 W/(m K).", "By the fitted force constants, the lowest optical mode at Γ is 59 cm⁻¹, moving the atoms mostly perpendicular to c, with 62% of its kinetic energy on Cs and 33% on Gd; and the lowest mode of the waves that double the cell, at q = (0, 0, 3/2), is 37 cm⁻¹, moving the atoms mostly perpendicular to c, with 79% of its kinetic energy on Gd and 21% on S. Under 40 cm⁻¹ the fit can be off by tens of cm⁻¹, and can hide a weak instability. A mode can be low because its atoms are heavy, so these shares needn't show which atom is held most loosely.", "A separate calculation of its harmonic spectrum, by frozen waves, found no imaginary mode at its own wavevectors."]}, "run_times": {"this_property": ["Drawing of randomly displaced supercells: 1 s on 4 vCPUs (AMD EPYC).", "r²SCAN+rVV10 single point, 82 runs (spin-polarised): from 10 s (24 atoms, 2×2×2 k-mesh) to 71 s (40 atoms, 18 k-points) on 16 vCPUs, summing to 28 min.", "PBEsol single point, 2 runs (8 atoms, spin-polarised): 11 s (48 k-points) and 21 s (200 k-points) on 4 vCPUs (AMD EPYC).", "PBEsol relaxation (8 atoms, 48 k-points, spin-polarised, 5 steps): 15 s on 4 vCPUs (AMD EPYC).", "PBEsol single point with band energies, 2 runs (8 atoms, 200 k-points, spin-polarised): 10 s (bands at 32 k-points) and 11 s (bands at 88 k-points) on 16 vCPUs (AMD EPYC).", "PBEsol single point with band energies (8 atoms, 200 k-points, bands at 11 k-points, spin-polarised): 18 s on 4 vCPUs (AMD EPYC).", "PBEsol DFPT permittivity and Born charges with their ground state (8 atoms, 80 k-points, further k-points of its own for the field's response, spin-polarised): 36 s on 16 vCPUs (AMD EPYC).", "phono3py and FourPhonon, phonon Boltzmann transport with three-phonon scattering and randomly sampled four-phonon processes, after a fit of force constants to given forces (4 atoms, 3,969 three-phonon q-points): 4.8 min on 16 vCPUs (AMD EPYC).", "Together these used 9.1 vCPU-hours."]}}